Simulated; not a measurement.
{"formula": "Ti4GeSi7", "space_group": "P-1", "property": "plasma frequency and Fermi velocity", "method": {"name": "r²SCAN", "program": "The DFT code and BoltzTraP2 26.3.1", "known_error": "In our tests on 28 metals, its plasma frequencies missed the measured ones by 13% in the median and were mostly too high, most of all in the magnets Fe and FeSn, at 1.7 and 2.6 times the measured."}, "notes": ["BoltzTraP2 interpolated the bands from 7178 irreducible k-points. The sums over the Fermi surface are at 300 K, without spin–orbit coupling. The plasma frequency is Drude's, unscreened. All electrons are taken to have one mean free path λ, which isn't calculated. Correlations that make electrons heavier are left out."], "structure": {"cell": {"a": 7.152, "b": 7.91, "c": 7.931, "alpha": 89.77, "beta": 63.2, "gamma": 63.12}, "sites": [["Ti", "2i", 0.0044, 0.2903, 0.4467], ["Ti", "2i", 0.2472, 0.7085, 0.0511], ["Ti", "2i", 0.2579, 0.29, 0.9482], ["Ti", "2i", 0.4922, 0.7085, 0.553], ["Ge", "2i", 0.0746, 0.3806, 0.7202], ["Si", "2i", 0.062, 0.9993, 0.6249], ["Si", "2i", 0.175, 0.6223, 0.7817], ["Si", "2i", 0.1875, -0.0003, 0.8752], ["Si", "2i", 0.3129, 0.9994, 0.1247], ["Si", "2i", 0.3279, 0.3776, 0.2205], ["Si", "2i", 0.4295, 0.6127, 0.2782], ["Si", "2i", 0.4366, 0.0002, 0.3748]], "relaxed_in": "r²SCAN", "starting_structure": "an ordered model of a disordered alloy, made by putting other elements into a structure from the Materials Project or the Crystallography Open Database and relaxing it with the learned potential PET-OMat"}, "values": {"plasma_frequency_eV": 2.95, "rms_fermi_velocity_1e5_m_per_s": 4.54, "resistivity_times_mean_free_path_1e-16_ohm_m2": 27.0, "lowest_plasma_frequency_eV": 2.06, "highest_plasma_frequency_eV": 3.37, "resistivity_times_mean_free_path_along_best_axis_1e-16_ohm_m2": 21.5, "resistivity_times_mean_free_path_along_worst_axis_1e-16_ohm_m2": 47.4}, "ground_state": {"method": "r²SCAN", "program": "dft", "energy_above_hull_meV_per_atom": 21, "magnetic_order": "none"}, "notes_on_the_results": {"notes": ["The plasma frequency is 3.37 eV at 2° from a, 3.24 at 14° from the normal to the ab plane and 2.06 normal to the ac plane, with a root mean square of 2.95.", "The resistivity times λ is 21.5 × 10⁻¹⁶ Ω m² along a, 23.0 at 14° from the normal to the ab plane and 47.4 normal to the ac plane, with a harmonic mean of 27.0."]}, "run_times": {"this_property": ["r²SCAN single point with band energies, 17 runs (24 atoms, 150 k-points): from 24 s (bands at 122 k-points) to 85 s (bands at 1,025 k-points) on 16 vCPUs (AMD EPYC), summing to 16 min.", "BoltzTraP2, band interpolation and Boltzmann transport, 4 runs (24 atoms, 10 bands): from 3 s (122 irreducible k-points) to 26 s (2,432 irreducible k-points) on 4 vCPUs (Intel Xeon), summing to 36 s.", "BoltzTraP2, band interpolation and Boltzmann transport (24 atoms, 10 bands, 7,178 irreducible k-points): 2.1 min on 32 vCPUs (AMD EPYC).", "Together these used 5.4 vCPU-hours."]}}